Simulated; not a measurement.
{"series": "Competing phases: rutile TiO₂ with n times 1 In for Ti and 1 Ta for Ti, in the lowest arrangement found, stress-free", "what_changes": "the share", "about": "These values are gathered from the members' own records, and the series may have further members that aren't given here. A pair of members is compared in the methods that have both. The methods disagree on it if two put it in opposite orders, each by more than any stated margin, and it's otherwise too close to tell if one is within that margin. Signs are counted likewise. A percentage is null where the mean size is within the margin. Agreement between methods doesn't show that they're right.", "quantities": [{"quantity": "the anatase phase's energy over the rutile one's, in meV per formula unit", "methods_and_checks": [{"for": ["n = 0"], "about": "DFT in VASP at 0 K, in small ordered cells, from structures that the learned potential PET-MAD proposed. Each functional has its own relaxations, but for HSE06, which is on the r²SCAN+rVV10 structures. Of the checks against measurements that bear on such cells, r²SCAN+rVV10 passed none and missed 1, as the members' records say. Every method here puts undoped anatase, brookite and α-PbO₂-type TiO₂ below rutile, though all three are measured to lie above it."}, {"for": ["n = 1 in 16 formula units, Ti₁₄InTaO₃₂", "n = 1 in 8 formula units, Ti₆InTaO₁₆", "n = 2 in 8 formula units, Ti₄In₂Ta₂O₁₆", "n = 4 in 8 formula units, In₄Ta₄O₁₆"], "about": "DFT in VASP at 0 K, in small ordered cells, from structures that the learned potential PET-MAD proposed. Each functional has its own relaxations, but for HSE06, which is on the r²SCAN+rVV10 structures. Of the checks against measurements that bear on such cells, r²SCAN+rVV10 passed none and missed 1, as the members' records say. A doped cell is one arrangement in one shape of cell, either of which can decide the sign of a change. Every method here puts undoped anatase, brookite and α-PbO₂-type TiO₂ below rutile, though all three are measured to lie above it."}], "members": [{"member": "n = 0", "r²SCAN+rVV10": -4.3, "PBEsol": -62.8, "LDA": -34.6, "HSE06": -91.3}, {"member": "n = 1 in 16 formula units, Ti₁₄InTaO₃₂", "r²SCAN+rVV10": 19.7, "PBEsol": -40.9, "LDA": -11.5, "HSE06": -73.1}, {"member": "n = 1 in 8 formula units, Ti₆InTaO₁₆", "note": "As the cell repeats, its added In and Ta atoms form endless rows of sites under 4.7 Å apart.", "r²SCAN+rVV10": 24.4, "PBEsol": -37.1, "LDA": -9.7, "HSE06": -66.6}, {"member": "n = 2 in 8 formula units, Ti₄In₂Ta₂O₁₆", "note": "As the cell repeats, its added Ta and In atoms form endless sheets of sites under 4.7 Å apart.", "r²SCAN+rVV10": 47.6, "PBEsol": -19.0, "LDA": 11.1, "HSE06": -52.2}, {"member": "n = 4 in 8 formula units, In₄Ta₄O₁₆", "note": "As the cell repeats, its added In and Ta atoms form an endless network of sites under 4.7 Å apart.", "r²SCAN+rVV10": 84.7, "PBEsol": -2.0, "LDA": 35.3, "HSE06": -35.4}], "agreement": {"margin": 1.5, "all methods": {"on_each_member's_sign": {"agree": 1, "disagree": 4}, "on_each_pair's_order": {"agree": 10, "disagree": 0}}, "PBEsol against r²SCAN+rVV10": {"on_each_member's_sign": {"agree": 1, "disagree": 4}, "on_each_pair's_order": {"agree": 10, "disagree": 0}, "mean_difference": -66.8, "mean_absolute_difference_as_percent_of_the_mean_size": 184.8, "mean_absolute_difference_in_changes_between_members_as_percent_of_their_mean_size": 30.3}, "LDA against r²SCAN+rVV10": {"on_each_member's_sign": {"agree": 3, "disagree": 2}, "on_each_pair's_order": {"agree": 10, "disagree": 0}, "mean_difference": -36.3, "mean_absolute_difference_as_percent_of_the_mean_size": 100.4, "mean_absolute_difference_in_changes_between_members_as_percent_of_their_mean_size": 21.1}, "HSE06 against r²SCAN+rVV10": {"on_each_member's_sign": {"agree": 1, "disagree": 4}, "on_each_pair's_order": {"agree": 10, "disagree": 0}, "mean_difference": -98.1, "mean_absolute_difference_as_percent_of_the_mean_size": 271.6, "mean_absolute_difference_in_changes_between_members_as_percent_of_their_mean_size": 36.4}}}, {"quantity": "the α-PbO₂-type phase's energy over the rutile one's, in meV per formula unit", "methods_and_checks": [{"for": ["n = 0"], "about": "DFT in VASP at 0 K, in small ordered cells, from structures that the learned potential PET-MAD proposed. Each functional has its own relaxations, but for HSE06, which is on the r²SCAN+rVV10 structures. Of the checks against measurements that bear on such cells, r²SCAN+rVV10 passed none and missed 1, as the members' records say. Every method here puts undoped anatase, brookite and α-PbO₂-type TiO₂ below rutile, though all three are measured to lie above it."}, {"for": ["n = 1 in 16 formula units, Ti₁₄InTaO₃₂", "n = 1 in 8 formula units, Ti₆InTaO₁₆", "n = 2 in 8 formula units, Ti₄In₂Ta₂O₁₆", "n = 4 in 8 formula units, In₄Ta₄O₁₆"], "about": "DFT in VASP at 0 K, in small ordered cells, from structures that the learned potential PET-MAD proposed. Each functional has its own relaxations, but for HSE06, which is on the r²SCAN+rVV10 structures. Of the checks against measurements that bear on such cells, r²SCAN+rVV10 passed none and missed 1, as the members' records say. A doped cell is one arrangement in one shape of cell, either of which can decide the sign of a change. Every method here puts undoped anatase, brookite and α-PbO₂-type TiO₂ below rutile, though all three are measured to lie above it."}], "members": [{"member": "n = 0", "r²SCAN+rVV10": -26.6, "PBEsol": -22.4, "LDA": -28.5, "HSE06": -6.2}, {"member": "n = 1 in 16 formula units, Ti₁₄InTaO₃₂", "r²SCAN+rVV10": -35.5, "PBEsol": -29.9, "LDA": -37.1, "HSE06": -18.1}, {"member": "n = 1 in 8 formula units, Ti₆InTaO₁₆", "note": "As the cell repeats, its added In and Ta atoms form endless rows of sites under 4.7 Å apart.", "r²SCAN+rVV10": -48.3, "PBEsol": -40.9, "LDA": -50.7, "HSE06": -28.5}, {"member": "n = 2 in 8 formula units, Ti₄In₂Ta₂O₁₆", "note": "As the cell repeats, its added Ta and In atoms form endless sheets of sites under 4.7 Å apart.", "r²SCAN+rVV10": -100.7, "PBEsol": -88.7, "LDA": -98.3, "HSE06": -83.4}, {"member": "n = 4 in 8 formula units, In₄Ta₄O₁₆", "note": "As the cell repeats, its added In and Ta atoms form an endless network of sites under 4.7 Å apart.", "r²SCAN+rVV10": -138.4, "PBEsol": -130.5, "LDA": -138.9, "HSE06": -131.0}], "agreement": {"margin": 1.5, "all methods": {"on_each_member's_sign": {"agree": 5, "disagree": 0}, "on_each_pair's_order": {"agree": 10, "disagree": 0}}, "PBEsol against r²SCAN+rVV10": {"on_each_member's_sign": {"agree": 5, "disagree": 0}, "on_each_pair's_order": {"agree": 10, "disagree": 0}, "mean_difference": 7.42, "mean_absolute_difference_as_percent_of_the_mean_size": 10.6, "mean_absolute_difference_in_changes_between_members_as_percent_of_their_mean_size": 6.2}, "LDA against r²SCAN+rVV10": {"on_each_member's_sign": {"agree": 5, "disagree": 0}, "on_each_pair's_order": {"agree": 10, "disagree": 0}, "mean_difference": -0.8, "mean_absolute_difference_as_percent_of_the_mean_size": 2.5, "mean_absolute_difference_in_changes_between_members_as_percent_of_their_mean_size": 3.8}, "HSE06 against r²SCAN+rVV10": {"on_each_member's_sign": {"agree": 5, "disagree": 0}, "on_each_pair's_order": {"agree": 10, "disagree": 0}, "mean_difference": 16.5, "mean_absolute_difference_as_percent_of_the_mean_size": 23.5, "mean_absolute_difference_in_changes_between_members_as_percent_of_their_mean_size": 9.9}}}]}